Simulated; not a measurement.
{"formula": "Ag2SnTeS2", "space_group": "Cmc2_1", "property": "relaxed structure and formation energy", "method": {"name": "r²SCAN+rVV10", "program": "dft", "known_error": "On compounds with a large volume per atom in our tests, it missed measured formation enthalpies by 0.06 eV per atom and volumes by 1.7% on average. Its competing phases and elements may have used one too. Put on one zero, their energies agreed within 0.13 meV per atom in nine of ten, but about one magnetic run in fifty ended in another state."}, "notes": ["A learned potential took the relaxation's first steps, and DFT finished it. No distortion of lower symmetry was looked for, except any that an order of spins or orbitals brings, so the crystal may be unstable against one.", "The values with spin–orbit coupling rest on a further run, with no atom moved. All the others leave it out.", "The hull is built from a list of measured and predicted phases of these elements, in the same method. Most of those were relaxed by a learned potential and then loosely by DFT, which in a few left the potential's cell as it was.", "In our tests the cohesive energies of 22 transition metals missed by 0.4 eV per atom on average, and a compound carries its elements' errors in proportion.", "The formation energy is relative to fcc Ag, grey Sn, trigonal Te and orthorhombic S₈.", "Our list of phases has no other structure of this formula, so none was compared.", "r²SCAN+rVV10 puts Cu's and Ag's filled d levels too high, so such a compound's gap is typically 0.6 to 1.1 eV too narrow, and can close."], "caution": "Some of these results are doubtful; see the notes after them.", "values": {"formation_energy_eV_per_atom": -0.223, "energy_above_hull_meV_per_atom": 79, "cohesive_energy_eV_per_atom": 3.3, "band_gap_eV": 0.52, "gap_is_direct": true, "least_direct_gap_eV": 0.52, "density_g_per_cm3": 5.45, "volume_Å3_per_atom": 26.74, "magnetic_order": "none", "formation_energy_with_spin_orbit_eV_per_atom": -0.218, "band_gap_with_spin_orbit_eV": 0.5, "least_direct_gap_with_spin_orbit_eV": 0.5, "dimensions_of_bonding": 3, "is_polar": true, "nearest_neighbours_Å": {"Sn–S": 2.39, "Ag–S": 2.51, "Sn–Te": 2.79}, "neighbours": {"Ag": "3 S (1 at 2.51, 1 at 2.53 and 1 at 2.54 Å) and 1 Te at 2.84 Å [AgS₃Te, with angles of 100 to 117°]", "Sn": "2 S at 2.39 Å (118° apart) and 2 Te at 2.79 and 2.81 Å [SnS₂Te₂ tetrahedron, angles 104 to 118°]", "Te": "2 Sn at 2.79 and 2.81 Å and 2 Ag at 2.84 Å", "S": "1 Sn at 2.39 Å and 3 Ag (1 at 2.51, 1 at 2.53 and 1 at 2.54 Å)"}, "shortest_distances_of_other_pairs_Å": {"Ag–Sn": 3.95}, "lowest_mixture_of_other_formulas": [{"formula": "Ag2Te", "space_group": "P2_1/c", "share_of_atoms": 0.5, "formation_energy_eV_per_atom": -0.081, "structure_is_from": "the Materials Project"}, {"formula": "SnS2", "space_group": "P-3m1", "share_of_atoms": 0.5, "formation_energy_eV_per_atom": -0.521, "structure_is_from": "the Materials Project"}], "energy_above_that_mixture_meV_per_atom": 79}, "structure": {"cell": {"a": 12.358, "b": 7.323, "c": 7.091}, "sites": [["Ag", "8b", 0.1831, 0.1474, 0], ["Sn", "4a", 0, 0.3117, 0.4404], ["Te", "4a", 0, 0.3203, 0.8373], ["S", "8b", 0.1658, 0.1672, 0.3528]], "relaxed_in": "r²SCAN+rVV10", "before_relaxation": {"source": "a calculated one from the Alexandria database", "space_group": "Cmc2_1", "cell": {"a": 12.56, "b": 7.455, "c": 7.153}, "sites": [["Ag", "8b", 0.1817, 0.1515, 0], ["Sn", "4a", 0, 0.3081, 0.4439], ["Te", "4a", 0, 0.3243, 0.8429], ["S", "8b", 0.1656, 0.1648, 0.3571]]}}, "notes_on_the_results": {"notes": ["With a gap as narrow as this crystal's, r²SCAN+rVV10 can put the wrong valley lowest, as it does in Ge.", "Through its 1 Te and 3 S, Ag shares corners with 7 Ag (Ag–S/Te–Ag 105 to 112°) and 5 Sn. Through its 2 Te and 2 S, Sn shares corners with 10 Ag and 2 Sn (Sn–Te–Sn 106°).", "No moments survive from a start with parallel spins.", "The band gap is direct, at Γ."]}, "run_times": {"relaxation_and_ground_state": ["The learned potential PET-MAD, first guess at the structure, which DFT may not use (12 atoms): 10 s on 4 vCPUs (Intel Xeon).", "r²SCAN+rVV10 single point, 4 runs (12 atoms): from 11 s (36 k-points) to 35 s (128 k-points) on 4 vCPUs (AMD EPYC), summing to 1.7 min.", "r²SCAN+rVV10 relaxation (12 atoms, 60 k-points, 7 steps): 23 s on 16 vCPUs (AMD EPYC).", "r²SCAN+rVV10 single point with band energies (12 atoms, 72 k-points, bands at 84 k-points): 15 s on 16 vCPUs (AMD EPYC).", "r²SCAN+rVV10 single point with band energies (12 atoms, 72 k-points, bands at 4 k-points): 16 s on 4 vCPUs (AMD EPYC).", "r²SCAN+rVV10+SOC single point with band energies (12 atoms, 36 k-points, bands at 11 k-points): 28 s on 16 vCPUs (AMD EPYC).", "Together these used 26 vCPU-minutes."]}}